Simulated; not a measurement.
{"subject": "Diffusion of V along the coincidence interface of Cu(111) with β-Si3N4(0001)", "series": ["Solutes and the host's own atoms diffusing along the coincidence interface of Cu(111) with β-Si3N4(0001), in which the moving element changes", "Diffusion of V along interfaces of Cu (fcc), in which the liner or cap changes"], "method": "Plane-wave PAW r²SCAN, at a cutoff of 510 eV, with no spin–orbit coupling, zero-point energy, tunnelling or entropy. The periodic cell has 116 sites and one defect, 7.6 Å from its images. Its size is fixed, as are the atoms at its second interface, 14.0 Å away through the Cu and 11.9 Å on the other side. The perfect crystal's cell has 108 sites, and meshes that are about as dense. A learned potential proposed the defect's forms and the hops between them, some of several atoms at once, from 4.5 Å into the Cu, where heights are negative, to 1.0 Å beyond the interface. The guest wasn't tried on the sites of the Si3N4 or inside that, where it may lie lower. An optimiser of ours then relaxed on r²SCAN's forces the forms that might be lowest, and the forms and saddles of the lowest routes, aiming at 0.03 eV/Å, on 6 k-points and with a Gaussian smearing of 0.25 eV. Hops in which atoms pass from site to site in a ring round the cell were left out. Each relaxed hop was traced from end to end, in steps that move no atom by more than about 1 Å, so a short one may have no points but its ends and its top. No frequencies were calculated. Each energy is a single point on 42 k-points, with a search for lower electronic states, extrapolated from a smearing of 0.15 eV. There the program solves a few k-points and interpolates to the rest, and the search's trials take a coarser mesh. The other methods are such single points on r²SCAN's deciding structures, on 42 k-points, scaled to their own volume of Cu: PBEsol (480 eV, lengths × 0.9964) and RPBE (480 eV, lengths × 1.0269). Lengths, charges and moments are r²SCAN's. A route is a chain of hops that carries V on without end, at least partly along the named direction, and its migration barrier is its highest point over that defect's lowest form. A guest and its vacancy or extra atom travel together, within about half the cell's width, so routes on which they part are left out. Each activation energy counts from the lowest state in its own cell, so where the interface binds the mover it can have a higher one than the crystal and still carry more. An activation energy adds the cost of forming that defect from the lowest state of V in the same cell, with the host's atoms taken from or given to the perfect crystal.", "known_errors": "In random cases without a gap, a second search, twice as hard and on another potential, changed the easiest direction's value by 0.03 eV on average (2% of the mean value), and by over 0.1 eV in 4 of 32, and the other direction's by 0.02 eV on average (1% of the mean value), and by over 0.1 eV in 3 of 32. In tests, mostly of metals' grain boundaries, a new search in a cell of about twice the area changed the easiest direction's value by 0.15 eV on average (8% of the mean value), and by over 0.1 eV in 7 of 12, and the other direction's by 0.13 eV on average (6% of the mean value), and by over 0.1 eV in 3 of 11. One ordered boundary or interface at 0 K isn't a real one, which is more disordered and has many routes.", "lab_check": "This sort missed its lab check, of activation energies along wires' interfaces. Differences between liners or caps were off by 0.39 eV, or 128% of their measured size. Real liners and caps are often amorphous, and ours are crystals.", "clean_interface": {"method": "r²SCAN", "surface_cells_of_wire_and_partner": [9, 1], "angle_between_their_shortest_lattice_vectors_deg": 0.0, "wire_strain_percent": 0, "partner_principal_strains_percent": [-0.3, -0.3], "wire_thickness_A": 14.0, "partner_thickness_A": 11.8, "wire_atoms_in_a_full_layer": 9, "wire_atoms_added_at_the_interface": -3, "wires_outer_layers": [{"atoms": 6, "spacing_from_the_partners_first_layer_A": 1.36}], "pairs_across_the_interface": {"Cu-N": {"shortest_A": 2.0, "within_2.44_A": {"pairs_per_nm2": 12.0, "mean_A": 2.01}}, "Cu-Si": {"shortest_A": 2.43, "within_2.92_A": {"pairs_per_nm2": 12.0, "mean_A": 2.51}}}, "work_of_parting_one_layer_within_the_wire_J_m2": 2.68, "found_by": "learned potentials' searches over translations and the number of the wire's atoms, with the lowest forms relaxed in r²SCAN. The orientation and termination were chosen, and the interface was kept sharp."}, "doubts": ["Some of these results are doubtful; see the notes after them."], "in_the_perfect_crystal": [{"defect": "V on a site", "searched": {"PET-MAD": {"starts": 5, "forms": 1}, "r²SCAN": {"forms": 1}}, "forms": [{"form": "A", "V": {"neighbours_A": {"Cu": [2.56, 2.56, 2.56, 2.56, 2.56, 2.56, 2.56, 2.56, 2.56, 2.56, 2.56, 2.56]}, "next_atom_beyond_those_A": 3.57, "Voronoi_volume_A3": 11.9, "from_the_nearest_Cu_site_A": 0.0, "Bader_charge_e": 1.01, "moment_muB": 2.01}, "over_the_lowest_form_eV": {"r²SCAN": 0.0}}], "lowest_form_over_the_lowest_state_of_V_here_eV": {"r²SCAN": 0.0, "PBEsol": 0.0, "RPBE": 0.0}}, {"defect": "V in place of Cu, with one Cu vacancy", "searched": {"PET-MAD": {"starts": 20, "forms": 4, "paths": 25}, "r²SCAN": {"forms": 8, "paths": 3, "further_tops_looked_at": 4}}, "forms": [{"form": "A", "V": {"neighbours_A": {"Cu": [2.56, 2.56, 2.56, 2.56, 2.56, 2.56, 2.56, 2.57, 2.57, 2.57, 2.57, 2.57]}, "next_atom_beyond_those_A": 3.56, "Voronoi_volume_A3": 11.9, "from_the_nearest_Cu_site_A": 0.01, "Bader_charge_e": 1.01, "moment_muB": 2.01}, "emptiest_Cu_site_before_it_was_emptied": {"neighbours_A": {"Cu": [2.53, 2.53, 2.53, 2.53, 2.53, 2.53, 2.53, 2.53, 2.53, 2.53, 2.53, 2.53]}, "next_atom_beyond_those_A": 3.58, "Voronoi_volume_A3": 11.4}, "nearest_atom_to_that_site_now_A": 2.49, "V_to_that_A": 6.69, "over_the_lowest_form_eV": {"r²SCAN": 0.0}}, {"form": "B", "V": {"neighbours_A": {"Cu": [2.55, 2.56, 2.56, 2.56, 2.56, 2.56, 2.57, 2.57, 2.57, 2.57, 2.58, 2.59]}, "next_atom_beyond_those_A": 3.55, "Voronoi_volume_A3": 11.9, "from_the_nearest_Cu_site_A": 0.02, "Bader_charge_e": 1.01, "moment_muB": 2.02}, "emptiest_Cu_site_before_it_was_emptied": {"neighbours_A": {"Cu": [2.53, 2.53, 2.53, 2.53, 2.53, 2.53, 2.53, 2.53, 2.53, 2.53, 2.53, 2.53]}, "next_atom_beyond_those_A": 3.58, "Voronoi_volume_A3": 11.4}, "nearest_atom_to_that_site_now_A": 2.45, "V_to_that_A": 5.04, "over_the_lowest_form_eV": {"r²SCAN": 0.03}}, {"form": "C", "V": {"neighbours_A": {"Cu": [2.52, 2.52, 2.52, 2.52, 2.56, 2.56, 2.61, 2.61, 2.61, 2.61, 2.64]}, "next_atom_beyond_those_A": 3.42, "Voronoi_volume_A3": 13.1, "from_the_nearest_Cu_site_A": 0.14, "Bader_charge_e": 1.01, "moment_muB": 2.14}, "emptiest_Cu_site_before_it_was_emptied": {"neighbours_A": {"Cu": [2.53, 2.53, 2.53, 2.53, 2.53, 2.53, 2.53, 2.53, 2.53, 2.53, 2.53, 2.53]}, "next_atom_beyond_those_A": 3.58, "Voronoi_volume_A3": 11.4}, "nearest_atom_to_that_site_now_A": 2.39, "V_to_that_A": 2.39, "over_the_lowest_form_eV": {"r²SCAN": 0.03}}, {"form": "D", "V": {"neighbours_A": {"Cu": [2.55, 2.55, 2.55, 2.55, 2.56, 2.56, 2.56, 2.56, 2.56, 2.56, 2.56, 2.56]}, "next_atom_beyond_those_A": 3.56, "Voronoi_volume_A3": 11.8, "from_the_nearest_Cu_site_A": 0.0, "Bader_charge_e": 1.01, "moment_muB": 2.01}, "emptiest_Cu_site_before_it_was_emptied": {"neighbours_A": {"Cu": [2.53, 2.53, 2.53, 2.53, 2.53, 2.53, 2.53, 2.53, 2.53, 2.53, 2.53, 2.53]}, "next_atom_beyond_those_A": 3.58, "Voronoi_volume_A3": 11.4}, "nearest_atom_to_that_site_now_A": 2.49, "V_to_that_A": 3.58, "over_the_lowest_form_eV": {"r²SCAN": 0.05}}], "lowest_form_over_the_lowest_state_of_V_here_eV": {"r²SCAN": 1.14, "PBEsol": 1.24, "RPBE": 0.99}, "main_hops": [{"hop": 1, "between_forms": ["C", "C"], "atoms_that_move_A": [["V", 2.26]], "V_at_the_top": {"neighbours_A": {"Cu": [2.4, 2.4, 2.4, 2.4, 2.75, 2.75, 2.75, 2.75]}, "next_atom_beyond_those_A": 3.28, "Voronoi_volume_A3": 14.9, "Bader_charge_e": 1.05, "moment_muB": 2.29}, "top_over_its_two_ends_eV": {"r²SCAN": [0.59, 0.59]}, "top_over_the_lowest_form_eV": {"r²SCAN": 0.62}}, {"hop": 2, "between_forms": ["D", "C"], "atoms_that_move_A": [["Cu", 2.43]], "Cu_at_the_top": {"neighbours_A": {"Cu": [2.33, 2.33, 2.35, 2.35, 2.68, 2.73, 2.75], "V": [2.71]}, "next_atom_beyond_those_A": 3.27, "Voronoi_volume_A3": 14.4, "Bader_charge_e": 0.01, "moment_muB": 0.03}, "top_over_its_two_ends_eV": {"r²SCAN": [0.71, 0.73]}, "top_over_the_lowest_form_eV": {"r²SCAN": 0.76}}], "lowest_route_in_any_direction": {"hops_in_a_repeat": 5, "repeat_A": 2.53, "highest_hop": 2, "migration_barrier_eV": {"r²SCAN": 0.76, "PBEsol": 0.79, "RPBE": 0.67}}}, {"defect": "V as an interstitial, or on a site beside an interstitial Cu atom", "not_calculated": "The learned potential put this defect's forms, and any routes that it found, over 1 eV above another's."}], "at_the_interface": [{"defect": "V on a site", "searched": {"PET-MAD": {"starts": 21, "forms": 6}, "r²SCAN": {"forms": 1}}, "forms": [{"form": "A", "V": {"height_A": -0.7, "neighbours_A": {"N": [1.93]}, "next_atom_beyond_those_A": 2.49, "Voronoi_volume_A3": 12.6, "from_the_nearest_Cu_site_A": 0.19, "Bader_charge_e": 1.15, "moment_muB": 1.8}, "over_the_lowest_form_eV": {"r²SCAN": 0.0}}], "lowest_form_over_the_lowest_state_of_V_here_eV": {"r²SCAN": 0.0, "PBEsol": 0.0, "RPBE": 0.0}}, {"defect": "V in place of Cu, with one Cu vacancy", "searched": {"PET-MAD": {"starts": 102, "forms": 72, "paths": 193}, "r²SCAN": {"forms": 16, "paths": 20, "further_tops_looked_at": 12}}, "forms": [{"form": "A", "V": {"height_A": -0.16, "neighbours_A": {"N": [2.08, 2.28, 2.28]}, "next_atom_beyond_those_A": 2.53, "Voronoi_volume_A3": 13.8, "from_the_nearest_Cu_site_A": 0.97, "Bader_charge_e": 1.33, "moment_muB": 2.14}, "emptiest_Cu_site_before_it_was_emptied": {"height_A": -0.68, "neighbours_A": {"N": [2.01]}, "next_atom_beyond_those_A": 2.46, "Voronoi_volume_A3": 12.8}, "nearest_atom_to_that_site_now_A": 1.96, "V_to_that_A": 1.96, "over_the_lowest_form_eV": {"r²SCAN": 0.0}}, {"form": "B", "V": {"height_A": -0.38, "neighbours_A": {"N": [2.07, 2.22]}, "next_atom_beyond_those_A": 2.47, "Voronoi_volume_A3": 14.4, "from_the_nearest_Cu_site_A": 0.68, "Bader_charge_e": 1.27, "moment_muB": 2.07}, "emptiest_Cu_site_before_it_was_emptied": {"height_A": -0.68, "neighbours_A": {"N": [2.0]}, "next_atom_beyond_those_A": 2.41, "Voronoi_volume_A3": 12.2}, "nearest_atom_to_that_site_now_A": 1.6, "V_to_that_A": 1.99, "host_atoms_well_off_their_sites": 2, "over_the_lowest_form_eV": {"r²SCAN": 0.54}}, {"form": "C", "V": {"height_A": -0.7, "neighbours_A": {"N": [1.92]}, "next_atom_beyond_those_A": 2.49, "Voronoi_volume_A3": 12.6, "from_the_nearest_Cu_site_A": 0.17, "Bader_charge_e": 1.13, "moment_muB": 1.81}, "emptiest_Cu_site_before_it_was_emptied": {"height_A": -2.75, "neighbours_A": {"Cu": [2.49, 2.49, 2.51, 2.51, 2.51, 2.51, 2.51, 2.51, 2.52, 2.56]}, "next_atom_beyond_those_A": 3.47, "Voronoi_volume_A3": 13.0}, "nearest_atom_to_that_site_now_A": 2.42, "V_to_that_A": 3.57, "over_the_lowest_form_eV": {"r²SCAN": 0.63}}, {"form": "D", "V": {"height_A": -0.84, "neighbours_A": {"N": [1.94]}, "next_atom_beyond_those_A": 2.46, "Voronoi_volume_A3": 14.1, "from_the_nearest_Cu_site_A": 0.36, "Bader_charge_e": 1.15, "moment_muB": 1.93}, "emptiest_Cu_site_before_it_was_emptied": {"height_A": -2.68, "neighbours_A": {"Cu": [2.41, 2.51, 2.51, 2.53, 2.54, 2.55, 2.55, 2.56, 2.56, 2.56, 2.56]}, "next_atom_beyond_those_A": 3.48, "Voronoi_volume_A3": 12.3}, "nearest_atom_to_that_site_now_A": 2.25, "V_to_that_A": 2.25, "over_the_lowest_form_eV": {"r²SCAN": 0.77}}, {"form": "E", "V": {"height_A": -0.69, "neighbours_A": {"N": [1.94]}, "next_atom_beyond_those_A": 2.5, "Voronoi_volume_A3": 14.5, "from_the_nearest_Cu_site_A": 0.26, "Bader_charge_e": 1.13, "moment_muB": 2.06}, "emptiest_Cu_site_before_it_was_emptied": {"height_A": -0.68, "neighbours_A": {"N": [2.0]}, "next_atom_beyond_those_A": 2.41, "Voronoi_volume_A3": 12.2}, "nearest_atom_to_that_site_now_A": 1.95, "V_to_that_A": 2.3, "over_the_lowest_form_eV": {"r²SCAN": 1.04}}], "lowest_form_over_the_lowest_state_of_V_here_eV": {"r²SCAN": 0.28, "PBEsol": 0.53, "RPBE": 0.55}, "main_hops": [{"hop": 1, "between_forms": ["B", "E"], "atoms_that_move_A": [["V", 1.76], ["Cu", 1.16], ["Cu", 0.92]], "V_at_the_top": {"height_A": -0.54, "neighbours_A": {"N": [2.01]}, "next_atom_beyond_those_A": 2.45, "Voronoi_volume_A3": 16.0, "Bader_charge_e": 1.18, "moment_muB": 2.34}, "top_over_its_two_ends_eV": {"r²SCAN": [0.68, 0.18]}, "top_over_the_lowest_form_eV": {"r²SCAN": 1.22}}, {"hop": 2, "between_forms": ["D", "C"], "atoms_that_move_A": [["Cu", 2.55]], "Cu_at_the_top": {"height_A": -2.59, "neighbours_A": {"Cu": [2.33, 2.41, 2.41, 2.58, 2.71, 2.86], "V": [2.72]}, "next_atom_beyond_those_A": 3.11, "Voronoi_volume_A3": 16.0, "Bader_charge_e": 0.04, "moment_muB": 0.03}, "top_over_its_two_ends_eV": {"r²SCAN": [0.47, 0.61]}, "top_over_the_lowest_form_eV": {"r²SCAN": 1.24}}, {"hop": 3, "between_forms": ["one that isn't listed", "one that isn't listed"], "atoms_that_move_A": [["Cu", 2.35]], "Cu_at_the_top": {"height_A": -0.99, "neighbours_A": {"Si": [2.22], "Cu": [2.34, 2.34, 2.42], "V": [2.53]}, "next_atom_beyond_those_A": 2.87, "Voronoi_volume_A3": 15.2, "Bader_charge_e": -0.21, "moment_muB": 0.03}, "top_over_the_lowest_form_eV": {"r²SCAN": 1.24}}, {"hop": 4, "between_forms": ["A", "one that isn't listed"], "atoms_that_move_A": [["Cu", 2.9]], "Cu_at_the_top": {"height_A": -1.05, "neighbours_A": {"N": [1.88]}, "next_atom_beyond_those_A": 2.31, "Voronoi_volume_A3": 13.9, "Bader_charge_e": 0.16, "moment_muB": 0.03}, "top_over_the_lowest_form_eV": {"r²SCAN": 1.24}}], "lowest_route_along_[-101]": {"hops_in_a_repeat": 18, "repeat_A": {"[-101]": 3.79, "[1-21]": 6.57}, "highest_hop": 4, "migration_barrier_eV": {"r²SCAN": 1.24, "PBEsol": 1.36, "RPBE": 0.94}}, "lowest_route_along_[1-21]": {"hops_in_a_repeat": 18, "repeat_A": {"[-101]": 3.79, "[1-21]": 6.57}, "highest_hop": 4, "migration_barrier_eV": {"r²SCAN": 1.24, "PBEsol": 1.36, "RPBE": 0.94}}}, {"defect": "V as an interstitial, or on a site beside an interstitial Cu atom", "searched": {"PET-MAD": {"starts": 166, "forms": 36, "paths": 823}, "r²SCAN": {"forms": 11, "paths": 10, "further_tops_looked_at": 22}}, "forms": [{"form": "A", "V": {"height_A": 1.43, "neighbours_A": {"N": [2.38, 2.38, 2.38, 2.39, 2.39, 2.39], "Cu": [2.7, 2.7, 2.7], "Si": [2.79, 2.79, 2.79, 2.81, 2.81, 2.81]}, "next_atom_beyond_those_A": 3.31, "Voronoi_volume_A3": 12.8, "from_the_nearest_Cu_site_A": 2.57, "Bader_charge_e": 1.34, "moment_muB": 2.34}, "over_the_lowest_form_eV": {"r²SCAN": 0.0}}, {"form": "B", "V": {"height_A": -0.58, "neighbours_A": {"N": [2.02]}, "next_atom_beyond_those_A": 2.55, "Voronoi_volume_A3": 13.5, "from_the_nearest_Cu_site_A": 0.24, "Bader_charge_e": 1.16, "moment_muB": 2.29}, "Cu_atom_farthest_off_a_site": {"height_A": -1.17, "neighbours_A": {"N": [1.95], "Cu": [2.3, 2.34, 2.35], "Si": [2.56, 2.59]}, "next_atom_beyond_those_A": 2.7, "Voronoi_volume_A3": 12.8, "from_the_nearest_Cu_site_A": 2.04}, "V_to_that_A": 2.94, "host_atoms_well_off_their_sites": 1, "over_the_lowest_form_eV": {"r²SCAN": 0.21}}, {"form": "C", "V": {"height_A": -0.6, "neighbours_A": {"N": [1.74]}, "next_atom_beyond_those_A": 2.1, "Voronoi_volume_A3": 11.6, "from_the_nearest_Cu_site_A": 1.78, "Bader_charge_e": 1.38, "moment_muB": 0.67}, "host_atoms_well_off_their_sites": 4, "over_the_lowest_form_eV": {"r²SCAN": 1.17}}], "lowest_form_over_the_lowest_state_of_V_here_eV": {"r²SCAN": 0.29}, "main_hops": [{"hop": 1, "between_forms": ["C", "B"], "atoms_that_move_A": [["Cu", 2.47], ["V", 1.94], ["Cu", 1.22], ["Si", 1.0]], "V_at_the_top": {"height_A": -0.85, "neighbours_A": {"N": [2.03, 2.31], "Cu": [2.42, 2.43, 2.58, 2.68, 2.76], "Si": [2.45, 2.6]}, "next_atom_beyond_those_A": 3.06, "Voronoi_volume_A3": 13.6, "Bader_charge_e": 1.19, "moment_muB": 2.13}, "top_over_its_two_ends_eV": {"r²SCAN": [0.44, 1.4]}, "top_over_the_lowest_form_eV": {"r²SCAN": 1.61}}], "lowest_route_along_[-101]": {"highest_hop": 1}, "lowest_route_along_[1-21]": {"highest_hop": 1}}], "result": {"in the perfect crystal": {"carried_in_r²SCAN_by": "V in place of Cu, with one Cu vacancy", "activation_energy_eV": {"r²SCAN": 1.91, "PBEsol": 2.03, "RPBE": 1.66}}, "along [-101]": {"carried_in_r²SCAN_by": "V in place of Cu, with one Cu vacancy", "activation_energy_eV": {"r²SCAN": 1.52, "PBEsol": 1.89, "RPBE": 1.49}}, "along [1-21]": {"carried_in_r²SCAN_by": "V in place of Cu, with one Cu vacancy", "activation_energy_eV": {"r²SCAN": 1.52, "PBEsol": 1.89, "RPBE": 1.49}}, "segregation_energy_eV_negative_if_bound": {"r²SCAN": -0.75, "PBEsol": -0.68, "RPBE": -0.75}, "easiest_top_over_the_lowest_state_in_the_perfect_crystal_eV": {"r²SCAN": 0.76, "PBEsol": 1.2, "RPBE": 0.74}, "easiest_direction_less_the_perfect_crystal_eV": {"r²SCAN": -0.39, "PBEsol": -0.15, "RPBE": -0.17}, "agreement": "The methods agree on the sign. In r²SCAN, PBEsol and RPBE the activation energy is lower along the interface. They span 0.24 eV, or 62% of the largest.", "with_the_segregation_energy_counted": {"about": "That difference plus the segregation energy is the change in the activation energy of the flux of V, while it's dilute and in equilibrium with the perfect crystal. A strongly bound one soon fills its sites, and then gains less.", "easiest_direction_less_the_perfect_crystal_eV": {"r²SCAN": -1.14, "PBEsol": -0.83, "RPBE": -0.92}, "agreement": "The methods agree on the sign. In r²SCAN, PBEsol and RPBE that flux has a lower activation energy along the interface. They span 0.31 eV, or 27% of the largest."}, "log10_rates": {"about": "The common logarithm of (kT/h) exp(−E/kT), per second, with that activation energy as E. The prefactor is assumed, and entropies and correlation are left out, so it may be off by a few powers of ten.", "at_100_C": {"easiest direction": {"r²SCAN": -7.6, "PBEsol": -12.6, "RPBE": -7.2, "spread": 5.4}, "perfect crystal": {"r²SCAN": -12.9, "PBEsol": -14.5, "RPBE": -9.5, "spread": 5.0}}, "at_400_C": {"easiest direction": {"r²SCAN": 1.8, "PBEsol": -1.0, "RPBE": 2.0, "spread": 3.0}, "perfect crystal": {"r²SCAN": -1.2, "PBEsol": -2.1, "RPBE": 0.7, "spread": 2.8}}}}, "structures": {"of": "V in place of Cu, with one Cu vacancy, at the interface, relaxed in r²SCAN", "cell_A": [[7.5849, 0.0, 0.0], [-3.7924, 6.5687, 0.0], [0.0, 0.0, 25.8632]], "interface_at_z_A": 12.93, "symbols": "Si Si Si N N N N Si Si Si N N N N Cu Cu Cu Cu Cu Cu Cu Cu Cu Si Si Si N N N N Si Si Si N N N N Si Si Si N N N N Si Si Si N N N N Si Si Si N N N N Si Si Si N N N N Cu Cu Cu Cu Cu Cu Cu Cu Cu Cu Cu Cu Cu Cu Cu Cu Cu Cu Cu Cu Cu Cu Cu Cu Cu Cu Cu Cu Cu Cu Cu Cu Cu Cu Cu Cu Cu Cu Cu Cu Cu Cu Cu Cu Cu Cu Cu Cu Cu V", "lowest_form_A": [[0.22, 2.67, 22.4], [1.38, 5.42, 22.4], [-1.58, 5.06, 22.4], [0.01, 4.39, 22.44], [6.22, 1.98, 22.35], [2.78, 4.4, 22.35], [2.4, 0.21, 22.35], [3.6, 3.95, 23.8], [2.38, 1.15, 23.8], [5.42, 1.49, 23.8], [3.8, 2.2, 23.8], [-2.41, 4.61, 23.84], [1.02, 2.18, 23.84], [1.41, 6.37, 23.84], [2.53, 3.04, 25.83], [1.3, 5.21, 25.47], [3.7, 0.68, 25.83], [5.16, 2.87, 25.83], [3.75, 5.14, 25.85], [6.37, 0.77, 25.85], [0.07, 2.86, 25.47], [-1.35, 5.09, 25.47], [1.28, 0.68, 25.85], [0.32, 2.69, 13.6], [1.46, 5.44, 13.53], [-1.59, 5.15, 13.55], [0.02, 4.43, 13.44], [6.29, 2.02, 13.62], [2.72, 4.22, 13.65], [2.43, 0.31, 13.62], [3.64, 3.94, 15.08], [2.39, 1.16, 15.12], [5.44, 1.5, 15.02], [3.82, 2.2, 14.89], [-2.39, 4.68, 15.08], [1.03, 2.2, 15.15], [1.47, 6.34, 15.06], [0.19, 2.68, 16.56], [1.42, 5.41, 16.52], [-1.56, 5.09, 16.55], [0.02, 4.4, 16.51], [6.19, 1.98, 16.52], [2.82, 4.39, 16.54], [2.42, 0.24, 16.57], [3.62, 3.92, 18.0], [2.41, 1.18, 18.02], [5.38, 1.51, 17.99], [3.8, 2.2, 17.97], [-2.39, 4.63, 18.0], [1.0, 2.18, 18.01], [1.43, 6.36, 17.99], [0.2, 2.68, 19.47], [1.4, 5.42, 19.46], [-1.57, 5.08, 19.47], [0.01, 4.39, 19.46], [6.2, 1.97, 19.45], [2.8, 4.41, 19.45], [2.4, 0.23, 19.46], [3.61, 3.92, 20.91], [2.41, 1.17, 20.92], [5.38, 1.51, 20.91], [3.8, 2.2, 20.92], [-2.4, 4.62, 20.92], [1.01, 2.19, 20.92], [1.41, 6.36, 20.92], [3.79, 2.19, 1.99], [2.49, 4.4, 1.97], [1.26, 6.56, 1.95], [-1.22, 2.2, 1.98], [-2.51, 4.37, 1.96], [0.0, 0.0, 2.01], [1.26, 2.2, 1.96], [0.0, 4.38, 1.67], [-1.27, 6.52, 1.97], [5.06, 1.45, 4.03], [3.78, 3.65, 4.02], [2.52, 5.83, 4.03], [0.0, 1.46, 4.04], [-1.25, 3.65, 3.99], [-2.53, 5.83, 4.04], [2.52, 1.44, 4.03], [1.24, 3.65, 3.99], [0.0, 5.81, 3.99], [-0.01, 2.92, 6.09], [-1.26, 5.09, 6.09], [1.25, 0.72, 6.11], [2.51, 2.91, 6.08], [1.26, 5.1, 6.09], [3.78, 0.7, 6.08], [5.05, 2.91, 6.07], [3.78, 5.1, 6.09], [6.32, 0.71, 6.09], [1.24, 2.17, 8.16], [0.02, 4.37, 8.16], [2.51, -0.03, 8.17], [3.76, 2.16, 8.13], [2.52, 4.36, 8.19], [5.05, -0.01, 8.16], [6.3, 2.16, 8.12], [-2.56, 4.37, 8.12], [-0.02, -0.02, 8.17], [2.49, 1.43, 10.22], [1.27, 3.6, 10.27], [4.99, 1.46, 10.22], [3.78, 3.57, 10.25], [2.49, 5.79, 10.26], [-0.07, 1.47, 10.23], [-1.25, 3.67, 10.08], [-2.54, 5.81, 10.24], [6.12, 0.56, 12.21], [5.41, 3.06, 12.16], [3.93, 5.03, 12.25], [1.06, 0.8, 12.23], [3.8, -0.73, 10.24], [2.98, 2.35, 12.77]], "top_of_the_easiest_route_A": [[0.22, 2.67, 22.4], [1.38, 5.42, 22.4], [-1.58, 5.06, 22.4], [0.01, 4.39, 22.44], [6.22, 1.98, 22.35], [2.78, 4.4, 22.35], [2.4, 0.21, 22.35], [3.6, 3.95, 23.8], [2.38, 1.15, 23.8], [5.42, 1.49, 23.8], [3.8, 2.2, 23.8], [-2.41, 4.61, 23.84], [1.02, 2.18, 23.84], [1.41, 6.37, 23.84], [2.53, 3.04, 25.83], [1.3, 5.21, 25.47], [3.7, 0.68, 25.83], [5.16, 2.87, 25.83], [3.75, 5.14, 25.85], [6.37, 0.77, 25.85], [0.07, 2.86, 25.47], [-1.35, 5.09, 25.47], [1.28, 0.68, 25.85], [0.39, 2.67, 13.6], [1.45, 5.45, 13.58], [-1.58, 5.03, 13.69], [0.04, 4.41, 13.55], [6.35, 1.98, 13.59], [2.75, 4.28, 13.66], [2.36, 0.18, 13.73], [3.61, 3.9, 15.11], [2.39, 1.12, 15.12], [5.46, 1.5, 15.0], [3.8, 2.17, 14.84], [-2.4, 4.57, 15.16], [1.04, 2.18, 15.18], [1.47, 6.36, 15.09], [0.2, 2.67, 16.57], [1.41, 5.41, 16.54], [-1.56, 5.06, 16.59], [0.02, 4.39, 16.54], [6.19, 1.98, 16.52], [2.8, 4.38, 16.56], [2.42, 0.21, 16.59], [3.61, 3.91, 18.02], [2.4, 1.17, 18.02], [5.38, 1.51, 17.99], [3.8, 2.19, 17.97], [-2.4, 4.61, 18.03], [1.0, 2.17, 18.03], [1.43, 6.35, 18.0], [0.2, 2.67, 19.48], [1.39, 5.42, 19.47], [-1.57, 5.07, 19.49], [0.01, 4.39, 19.48], [6.2, 1.97, 19.45], [2.79, 4.4, 19.46], [2.4, 0.22, 19.47], [3.6, 3.91, 20.92], [2.41, 1.17, 20.92], [5.38, 1.51, 20.91], [3.8, 2.2, 20.93], [-2.4, 4.62, 20.93], [1.01, 2.18, 20.93], [1.41, 6.36, 20.92], [3.81, 2.19, 1.98], [2.5, 4.41, 1.96], [1.27, 6.56, 1.94], [-1.21, 2.21, 1.96], [-2.5, 4.38, 1.94], [0.01, 0.0, 2.0], [1.28, 2.21, 1.94], [0.01, 4.38, 1.67], [-1.26, 6.53, 1.96], [5.09, 1.46, 4.0], [3.8, 3.66, 4.0], [2.54, 5.85, 4.01], [0.02, 1.47, 4.01], [-1.23, 3.66, 3.96], [-2.51, 5.84, 4.02], [2.54, 1.46, 4.0], [1.26, 3.66, 3.97], [0.02, 5.82, 3.96], [0.02, 2.93, 6.05], [-1.24, 5.11, 6.04], [1.28, 0.74, 6.07], [2.54, 2.93, 6.06], [1.29, 5.11, 6.05], [3.82, 0.73, 6.03], [5.08, 2.93, 6.03], [3.81, 5.12, 6.07], [6.35, 0.74, 6.06], [1.27, 2.19, 8.12], [0.04, 4.37, 8.09], [2.55, 0.0, 8.07], [3.82, 2.2, 8.08], [2.56, 4.38, 8.16], [5.11, 0.02, 8.08], [6.34, 2.18, 8.12], [-2.51, 4.38, 8.09], [0.02, 0.01, 8.15], [2.54, 1.5, 10.09], [1.31, 3.62, 10.24], [5.05, 1.48, 10.19], [3.84, 3.61, 10.23], [2.55, 5.82, 10.23], [0.02, 1.47, 10.3], [-1.19, 3.68, 10.08], [-2.51, 5.82, 10.15], [6.05, 0.56, 12.2], [5.43, 3.07, 12.18], [3.98, 5.06, 12.22], [2.73, 0.04, 11.89], [3.88, -0.74, 10.04], [2.82, 2.47, 12.72]]}, "notes_on_the_results": {"doubts": ["For V as an interstitial, or on a site beside an interstitial Cu atom, at the interface: its highest hop along [-101] moves 4 atoms at once, by 6.6 Å in all, in a cell only 7.6 Å wide, so its barrier may depend on that width.", "For V as an interstitial, or on a site beside an interstitial Cu atom, at the interface: its highest hop along [1-21] moves 4 atoms at once, by 6.6 Å in all, in a cell only 7.6 Å wide, so its barrier may depend on that width."]}, "run_times": ["search for forms and paths on the learned potential PET-MAD, 37 runs (107 to 117 atoms): 3 to 2,191 s each on 8 vCPUs (AMD EPYC, Intel Xeon).", "search for forms and paths on the learned potential PET-MAD, 2 runs (115 to 117 atoms): 1,028 to 3,214 s each on 16 vCPUs (AMD EPYC).", "force constants on the learned potential PET-MAD, from which DFT's optimiser starts, 25 runs (115 to 117 atoms): 32 to 236 s each on 8 vCPUs (AMD EPYC, Intel Xeon).", "r²SCAN relaxations of forms, paths and saddles in the DFT code, 35 runs (115 to 117 atoms): 13 to 378 s each on one H100.", "r²SCAN single point, with a search for lower electronic states, in the DFT code, 22 runs (107 to 117 atoms): 25 to 44 s each on one H100.", "PBEsol stresses of the perfect crystal, for its lattice, in the DFT code (1 atoms): 4 s on 16 vCPUs (AMD EPYC).", "PBEsol single point, with a search for lower electronic states, in the DFT code, 11 runs (107 to 117 atoms): 21 to 34 s each on one H100.", "RPBE stresses of the perfect crystal, for its lattice, in the DFT code (1 atoms): 5 s on 16 vCPUs (AMD EPYC).", "RPBE single point, with a search for lower electronic states, in the DFT code, 11 runs (107 to 117 atoms): 22 to 37 s each on one H100.", "r²SCAN single point, with a search for lower electronic states, in the DFT code (116 atoms): 39 s on one H200.", "PBEsol single point, with a search for lower electronic states, in the DFT code (116 atoms): 24 s on one H200.", "RPBE single point, with a search for lower electronic states, in the DFT code (116 atoms): 19 s on one H200.", "r²SCAN relaxations of forms, paths and saddles in the DFT code, 15 runs (107 to 108 atoms): 212 to 1,698 s each on 16 vCPUs (AMD EPYC 9755, Intel Xeon 6975P-C, Intel Xeon Platinum 8375C, Intel Xeon Platinum 8488C)."]}